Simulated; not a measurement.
{"formula": "Na2Li(NH2)3", "space_group": "P4_2/m", "property": "self-trapping of a carrier as a small polaron", "of": {"carrier": "electron"}, "method": {"name": "r²SCAN supercell at one k-point, searched from several distortions in PBEsol, with the carrier's self-interaction avoided by taking its energy from an orbital of the distorted, neutral cell and its forces from a run with a twentieth of it", "program": "VASP 6.6.1, with our DFT code for the permittivities", "known_error": "In 34 cases in oxides and halides, of which only three were free holes, it agreed with measurement on whether a carrier traps itself."}, "notes": ["Only a few of the crystal's bonds and sites were distorted, so a trap elsewhere isn't ruled out.", "The remaining notes are on the crystal's structure and ground state.", "The gap in r²SCAN is typically 20 to 30% too narrow, by our tests."], "values": {"trapping_energy_eV": 0.0}, "structure": {"cell": {"a": 6.2, "c": 10.866}, "sites": [["Na", "2a", 0, 0, 0], ["Na", "2f", 0.5, 0.5, 0.25], ["Na", "4i", 0, 0.5, 0.1425], ["Li", "4j", 0.3578, 0.3473, 0], ["N", "4j", 0.2742, 0.6607, 0], ["N", "8k", 0.2015, 0.7236, 0.3389], ["H", "8k", 0.0557, 0.6554, 0.3586], ["H", "8k", 0.1652, 0.1627, 0.2266], ["H", "8k", 0.2432, 0.3082, 0.4263]], "relaxed_in": "r²SCAN", "starting_structure": "a calculated one from the Materials Project"}, "ground_state": {"method": "r²SCAN", "program": "our DFT code", "energy_above_hull_meV_per_atom": 0, "magnetic_order": "none"}, "notes_on_the_results": {"notes": ["The supercell has 96 atoms, and its images lie 8.8 Å apart. In that cell, at one mean-value k-point, away from Γ, VASP relaxed five starting distortions with PBEsol, in which none bound the electron, and then the likeliest of them with r²SCAN. In r²SCAN, at that k-point, the undistorted cell's lowest empty orbital is 64% on N, 16% on Na and 16% on H, counting only what lies within spheres about the atoms, which would miss much of it if it is s-like.", "No self-trapped electron was found. From the likeliest starting structure it spread too far to count as localised in both functionals, even when the forces that it exerts on the atoms were artificially increased. So the trapping energy is given as 0. A large polaron, wider than the cell, isn't ruled out.", "A starting distortion around a single atom was calculated for H and Na, and for no other element. A lower state may have been missed, since the starting structures covered two of the three sites of H and two of the three sites of Na."]}, "run_times": {"this_property": ["Our DFT code, r²SCAN single point (48 atoms, 36 k-points): 14 s on 4 vCPUs (Intel Xeon).", "Our DFT code, r²SCAN DFPT Γ-point phonons, permittivity and Born charges with their ground state (48 atoms, 36 k-points, further k-points of its own for the field's response): 76 s on 16 vCPUs (AMD EPYC)."]}}